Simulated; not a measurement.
{"formula": "BiSb7Te12", "space_group": "C2/m", "property": "point defect", "of": {"defect": "Sb vacancy", "site": ["Sb", "8j", 0.146, 0.375, 0.1919]}, "method": {"name": "HSE06 supercell at one k-point, with the atoms held where r²SCAN+rVV10 left them after a search in PBEsol, and corrected for its size", "program": "VASP 6.6.1, with our DFT code for the band gap and the permittivities, and pydefect 0.10.1 for the correction", "known_error": "This sort of defect wasn't checked systematically, but donors' levels deeper than 0.1 eV were 0.3 eV from measured ones on average, and anion vacancies' 0.5 eV."}, "notes": ["At a charge of −1 or above, the vacancy's holes can bond the anions around it in many ways. So further starting structures brought those anions together, or moved one towards the empty site. The most promising new structures, if any, were also relaxed in r²SCAN+rVV10, and count where it finds them clearly lower. A still lower one isn't ruled out.", "A shallow level's depth isn't the hybrid's own, since the model takes its mass and permittivity from the study in r²SCAN.", "The remaining notes are on the crystal's structure and ground state.", "The ground state's band edges weren't searched for again with spin–orbit coupling, so its gap with that may be too wide. The ground state's two gaps alone don't show whether spin–orbit coupling has inverted the bands.", "Without spin–orbit coupling, the gap in r²SCAN+rVV10 of a compound of Pb, Bi or Po can be far wider than the real one, as it is in PbTe and Bi₂Te₃.", "With spin–orbit coupling a gap in r²SCAN+rVV10 is usually too narrow, unless the bands are inverted, so it needn't be nearer the real one than the gap without."], "caution": "Some of these results are doubtful; see the notes after them.", "values": {"host_band_gap_eV": 0.48, "stable_charges": [0, -1, -2, -3], "transition_levels": [{"charges": "0/-1", "above_valence_band_eV": 0.0, "below_conduction_band_eV": 0.48, "kind": "shallow acceptor"}, {"charges": "-1/-2", "above_valence_band_eV": 0.0, "below_conduction_band_eV": 0.48, "kind": "shallow acceptor"}, {"charges": "-2/-3", "above_valence_band_eV": 0.0, "below_conduction_band_eV": 0.48, "kind": "shallow acceptor"}]}, "structure": {"cell": {"a": 14.898, "b": 17.192, "c": 11.474, "beta": 115.62}, "sites": [["Bi", "4i", 0.1035, 0, 0.8066], ["Sb", "4i", 0.3949, 0, 0.1879], ["Sb", "8j", 0.1004, 0.2498, 0.8055], ["Sb", "8j", 0.146, 0.375, 0.1919], ["Sb", "8j", 0.1477, 0.1257, 0.1908], ["Te", "2a", 0, 0, 0], ["Te", "2b", 0, 0.5, 0], ["Te", "4g", 0, 0.2499, 0], ["Te", "4i", 0.2198, 0, 0.6411], ["Te", "4i", 0.2852, 0, 0.3531], ["Te", "8j", 0.0341, 0.3754, 0.3547], ["Te", "8j", 0.0393, 0.1284, 0.3591], ["Te", "8j", 0.215, 0.2503, 0.6455], ["Te", "8j", 0.2491, 0.3741, -0.0004]], "relaxed_in": "r²SCAN+rVV10", "starting_structure": "an ordered model of a disordered alloy, made by putting other elements into a structure from the Materials Project or the Crystallography Open Database and relaxing it with the learned potential PET-OMat"}, "ground_state": {"method": "r²SCAN+rVV10", "program": "our DFT code", "energy_above_hull_meV_per_atom": 0, "magnetic_order": "none"}, "notes_on_the_results": {"notes": ["Charges from +1 to −3 were calculated, in a supercell of 80 atoms whose images lie 13.7 Å apart. There, at one mean-value k-point, away from Γ, VASP relaxed 44 defect structures with PBEsol, and then, with r²SCAN+rVV10, the best at each charge that the defect held. A relaxation stops, often at its first step in the second functional, once it is predicted to gain under 4 meV more in the first or 8 meV in the second, and that gain is counted. One that runs out of steps may have up to 50 meV left. The size correction (after Kumagai and Oba) uses a static permittivity of 24 to over 200 by axis, from our DFT code's perturbation theory with r²SCAN. That functional gives this crystal a direct gap of only 0.34 eV, so the permittivity is a rough one, from a coarse k-mesh that avoids the points of high symmetry. Of three sites it is on the one that is lowest at a charge of −3, by 0.03 and 0.03 eV in PBEsol. Its other charges were started only there, and on another site its levels may differ. Of the four sites that Sb has, only three were calculated.", "VASP then ran HSE06 on three of the defect's structures and on the perfect cell, with the atoms held. Those are the states that were stable in r²SCAN or might become so, and the hybrid hasn't tested any other charge. The valence-band top is the perfect cell's highest level, moved by r²SCAN's step from its k-point to the true top, and the gap of 0.5 eV is HSE06's by our DFT code. These values leave out spin–orbit coupling, which narrows the ground state's gap by 0.14 eV.", "As the Fermi level rises through the gap, the defect's charge goes from 0 to −1, then −2, then −3. (0/−1) is shallow: no deeper state of its hole was found, and a hydrogen-like model with a calculated band mass of 0.14 free-electron masses binds it by under 0.01 eV. (−1/−2) is shallow: no deeper state of its hole was found, and a hydrogen-like model with a calculated band mass of 0.14 free-electron masses binds it by under 0.01 eV. (−2/−3) is shallow: no deeper state of its hole was found, and a hydrogen-like model with a calculated band mass of 0.14 free-electron masses binds it by under 0.01 eV. No positive state was found to be stable in the gap (though the crossing (+1/−3) lies only 0.04 eV inside the valence band).", "Counting from the valence-band top, the study from r²SCAN+rVV10's energies, in the same gap, has (0/−1) shallow, under 0.01 eV from the valence-band top by a hydrogen-like model; (−1/−2) shallow, under 0.01 eV from the valence-band top by a hydrogen-like model; (−2/−3) shallow, under 0.01 eV from the valence-band top by a hydrogen-like model.", "At a charge of −3, its 6 nearest Te (at first 2.99 to 3.19 Å away) move about 0.05 Å inwards.", "In HSE06 some of the charge is in a band at a charge of −2, so that state is left out.", "These further numbers aren't settled. A state at a charge of −2 isn't counted, since some of the charge is in a band. If it is counted, then by HSE06's own states, at +1, −2 and −3, (−2/−3) lies 0.18 eV inside the valence band. The energy of so spread a hole depends on the cell. At its one k-point, the perfect crystal's highest filled level lies 0.22 eV below the valence-band top, and the hole gains up to 0.05 eV by exchange with itself."]}, "run_times": {"this_property": ["Our DFT code, r²SCAN single point (40 atoms, 8 k-points): 31 s on 4 vCPUs (Intel Xeon).", "Our DFT code, r²SCAN single point (40 atoms, 36 k-points): 30 s on 16 vCPUs (AMD EPYC).", "Our DFT code, r²SCAN single point with band energies, 4 runs (40 atoms, 3×3×3 k-mesh): from 37 s (bands at 30 k-points) to 77 s (bands at 59 k-points) on 16 vCPUs (AMD EPYC), summing to 3.2 min.", "Our DFT code, r²SCAN single point with band energies (40 atoms, 18 k-points, bands at 4 k-points): 75 s on 4 vCPUs (Intel Xeon 6975P-C).", "Our DFT code, HSE06 single point with band energies (40 atoms, 4 k-points, bands at 5 k-points): 10 min on 32 vCPUs (AMD EPYC).", "Our DFT code, r²SCAN DFPT permittivity and Born charges with their ground state (40 atoms, 9 k-points): 3.4 min on one H100 GPU.", "Our DFT code, r²SCAN DFPT Γ-point phonons with their ground state (40 atoms, 9 k-points): 11 s on one H100 GPU.", "pydefect, finite-size charge corrections, 50 runs: 2 to 5 s each on 4 vCPUs (AMD EPYC), summing to 2.4 min.", "Its runs, timed or not, include those on the perfect crystal, and the semilocal search for the defect's structures."]}}